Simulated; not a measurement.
{"formula": "Na2TiF6", "space_group": "P321", "property": "Pockels effect", "method": {"name": "r²SCAN perturbation theory for χ⁽²⁾, the Raman tensors, the Born charges and the vibrations at Γ, in a clamped cell at 0 K and at low optical frequency", "program": "The DFT code, with our own scripts for combining those by Veithen, Gonze and Ghosez's formula", "known_error": "In our tests on ten bulk crystals with gaps over 1.5 eV in r²SCAN, a main entry was typically 16% from the measured one and 0.6 to 1.3 times it, but three or four times off against films of AlN and GaN, and other entries were rougher."}, "notes": ["r is in Voigt's notation, with x along a and z along c. Symmetry gives the entries that aren't listed, and all change sign in the inverted crystal.", "Each largest value is over all polarisations of the light and directions of the field. The field's sense, which isn't given, is the one that makes r positive, and its parts' signs follow that.", "A field E changes the refractive index n by −n³rE/2.", "The remaining notes are on the crystal's structure and ground state.", "The gap of a halide in r²SCAN is typically 25 to 35% too narrow, by our tests."], "values": {"largest_r_pm_per_V": 0.27, "largest_n3r_pm_per_V": 0.8, "largest_n3r_over_the_permittivity_along_the_field_pm_per_V": 0.14, "of_the_largest_r": {"light_polarised": "at θ = 49° from z and φ = 30° from x", "field": "along b", "electrons_part_pm_per_V": -0.01, "ions_part_pm_per_V": 0.28, "clamped_permittivity_along_the_field": 5.69, "vibrations_that_give_most": [{"frequency_cm-1": 321, "part_pm_per_V": -0.24, "kinetic_energy": "84% on F and 13% on Ti"}, {"frequency_cm-1": 176, "part_pm_per_V": 0.23, "kinetic_energy": "57% on Na and 42% on F"}, {"frequency_cm-1": 270, "part_pm_per_V": 0.22, "kinetic_energy": "85% on F and 14% on Ti"}]}, "r_pm_per_V": {"r41": 0.23, "r11": 0.07}, "electrons_parts_pm_per_V": {"r41": 0.0, "r11": -0.02}, "ions_parts_pm_per_V": {"r41": 0.23, "r11": 0.08}, "refractive_indices_for_light_polarised": {"across c": 1.44, "along c": 1.428}}, "measured": ["Measured: refractive index 1.419 (hexagonal, at 589 nm, in the basal plane).", "Measured: refractive index 1.412 (hexagonal, at 589 nm, along c)."], "structure": {"cell": {"a": 9.163, "c": 5.076}, "sites": [["Na", "3e", 0.3724, 0, 0], ["Na", "3f", 0.708, 0, 0.5], ["Ti", "1a", 0, 0, 0], ["Ti", "2d", "1/3", "2/3", 0.5001], ["F", "6g", 0.0837, 0.1933, 0.7898], ["F", "6g", 0.1407, 0.5904, 0.7108], ["F", "6g", 0.2252, 0.4728, 0.2897]], "relaxed_in": "r²SCAN", "starting_structure": "a calculated one from the Materials Project"}, "ground_state": {"method": "r²SCAN", "program": "dft", "energy_above_hull_meV_per_atom": 0, "magnetic_order": "none"}, "notes_on_the_results": {"notes": ["The electrons' response keeps r²SCAN's own gap, which is about 5.5 eV on its k-mesh, though a mesh can miss the band edges. The cell is clamped, as above its acoustic resonances, so the part that a piezoelectric strain adds is left out.", "An assumed error of 0.06 eV/Å² in the force constants could change the largest r by about 0.04 pm/V.", "The product n³r is largest for about the same light and field as r.", "The ratio of n³r to the clamped permittivity along the field is largest for about the same light and field as r."]}, "run_times": {"this_property": ["r²SCAN DFPT Raman tensors and χ⁽²⁾ with their ground state (27 atoms, 12 k-points, 16-point k-mesh for the density and further k-points of its own for the field's response): 44 s on 16 vCPUs (AMD EPYC).", "r²SCAN DFPT Γ-point phonons, permittivity and Born charges with their ground state (27 atoms, 36 k-points, further k-points of its own for the field's response): 71 s on 16 vCPUs (AMD EPYC).", "Together these used 31 vCPU-minutes."]}}